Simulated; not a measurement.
{"formula": "Ir2CuSn4", "space_group": "R-3m", "property": "Mössbauer parameters", "of": {"nucleus": "193Ir"}, "method": {"name": "r²SCAN", "program": "dft", "known_error": "These runs use's own PAW data, which differ from the ground state's."}, "notes": ["Spin–orbit coupling is left out, which can move the gradients at and beside Ir and Sn. In our tests it moved some heavy elements' by next to nothing, and Bi's in Bi₂Se₃ by over half."], "values": {"sites": {"Ir": {"isomer_shift_mm_per_s": 0.07, "quadrupole_splitting_mm_per_s": -1.82, "Vzz_1e21_V_per_m2": -11.8, "asymmetry": 0, "Vzz_axis": "along c (along its bonds to Cu and Sn)"}}}, "structure": {"cell": {"a": 4.247, "c": 27.265}, "sites": [["Ir", "6c", 0, 0, 0.0953], ["Cu", "3a", 0, 0, 0], ["Sn", "6c", 0, 0, 0.1996], ["Sn", "6c", 0, 0, 0.3828]], "relaxed_in": "r²SCAN", "starting_structure": "a calculated one from the Alexandria database"}, "ground_state": {"method": "r²SCAN", "program": "dft", "energy_above_hull_meV_per_atom": 64, "magnetic_order": "none"}, "notes_on_the_results": {"notes": ["The parameters are for atoms at rest. Velocities are for the γ ray of 73 keV. The splitting has the sign of eQVzz, for the ground level's tabulated quadrupole moment Q of +751 mb (Stone, IAEA, INDC(NDS)-0833, 2021).", "By Löwdin's projections in the DFT code, Ir's d orbitals hold 8.27 electrons, and dxy + dx²−y² − (dxz + dyz)/2 − dz² is +0.04, with z along the axis of Vzz. These counts move charge from anions to cations, so they compare only between sites with like neighbours, and to about 0.03 electron. A positive imbalance makes Vzz more positive, but uneven p orbitals, which aren't counted, often outweigh it.", "The isomer shift is against Ir metal, from the density at the nucleus by a straight line that is fitted to the measured shifts of 7 sites. So few sites make the known error itself unsure, and five of them are complex ions, which we calculated in salts of our own choice."]}, "run_times": {"this_property": ["r²SCAN single point with electric field gradients (7 atoms, 3,267 k-points): 45 s on 4 vCPUs (Intel Xeon).", "r²SCAN single point with electric field gradients on a coarser k-mesh as a check (7 atoms, 1,350 k-points): 38 s on 4 vCPUs (Intel Xeon).", "r²SCAN single point (7 atoms, 722 k-points): 24 s on 4 vCPUs (Intel Xeon).", "Together these used 7.1 vCPU-minutes."]}}